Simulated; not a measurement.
{"formula": "TiAs2O7", "space_group": "C2/c", "property": "orbital make-up of the electronic states", "method": {"name": "r²SCAN, with Löwdin's projections of the states", "program": "our DFT code", "known_error": "In our tests on 61 crystals, our DFT code and VASP agreed within 0.05 eV on a centre and 1 point on a share nine times in ten, but another choice of orbitals often changes a share by 10 to 60% of itself, and typically moves a centre by 0.1 eV, or by 0.3 for an early metal's d and 0.7 for a metal's p."}, "notes": ["Our DFT code projects the states on free atoms' orbitals, made orthogonal by Löwdin's method, and our own script averages over energy, so counts and shares are approximate.", "A shell's centre is the mean energy of the middle 80% of its filled states, over all its element's atoms, and its marks are the means around their 10% and 90% points. Its count includes its share of the bonds, so a formally empty shell has one too.", "What a shell has below the lowest energy that is counted, as in the 2s bands of N, O and F, is left out, so its count can be short.", "Energies are from the valence-band top, and states are counted down to −12 eV, or −17 for As 4s. A shell may have gaps between its marks, so its centre is a mean and needn't be a level. Weight in a distant band can pull a mark far out, and the centre too.", "The shares of the highest filled and the lowest empty state are means over any states that are degenerate with them. Those within 0.3 eV can differ, since a flatter band nearby can outweigh that state.", "The rest of the states lies in shells that aren't named, such as most elements' outer s, or in no orbital, as between the atoms. Most metals' empty p shells aren't projected on, so their neighbours' counts and shares take in part of that weight.", "The remaining notes are on the crystal's structure and ground state.", "In a wide-gap oxide of Ti, V, Nb, Ta, Mo or W, the gap in r²SCAN is typically 0 to 15% below the measured edge of absorption, by our tests."], "values": {"filled_shells": {"Ti 3d": {"electrons_per_atom": 1.9, "centre_eV": -3.31, "lower_mark_eV": -6.4, "upper_mark_eV": -1.2}, "As 4s": {"electrons_per_atom": 0.5, "centre_eV": -8.71, "lower_mark_eV": -9.6, "upper_mark_eV": -6.8}, "As 4p": {"electrons_per_atom": 1.1, "centre_eV": -4.81, "lower_mark_eV": -6.7, "upper_mark_eV": -2.3}, "O 2p": {"electrons_per_atom": 4.9, "centre_eV": -2.35, "lower_mark_eV": -6.0, "upper_mark_eV": -0.5}}, "shares_within_0.3_eV_of_the_valence_band_top_percent": {"O 2p": 98, "Ti 3d": 1, "the rest": 1}, "shares_within_0.3_eV_of_the_conduction_band_bottom_percent": {"Ti 3d": 77, "O 2p": 11, "As 4s": 5, "As 4p": 3, "the rest": 5}, "shares_of_the_highest_filled_state_percent": {"O 2p": 98, "Ti 3d": 1, "the rest": 1}, "shares_of_the_lowest_empty_state_percent": {"Ti 3d": 72, "O 2p": 10, "As 4s": 10, "As 4p": 2, "the rest": 6}}, "structure": {"cell": {"a": 6.903, "b": 7.972, "c": 9.46, "beta": 103.97}, "sites": [["Ti", "4a", 0, 0, 0], ["As", "8f", 0.1945, 0.3665, 0.1988], ["O", "4e", 0, 0.4716, 0.25], ["O", "8f", 0.1061, 0.1817, 0.13], ["O", "8f", 0.1296, 0.1607, 0.6466], ["O", "8f", 0.2407, 0.0084, 0.9227]], "relaxed_in": "r²SCAN", "starting_structure": "a measured one from the Crystallography Open Database"}, "ground_state": {"method": "r²SCAN", "program": "our DFT code", "energy_above_hull_meV_per_atom": 0, "magnetic_order": "none"}, "run_times": {"this_property": ["Our DFT code, r²SCAN single point with density of states (20 atoms, 75 k-points, 726-point k-mesh for the density of states): 37 s on 16 vCPUs (Intel Xeon)."]}}